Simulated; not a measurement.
{"formula": "Mg5Ga3", "space_group": "Cmmm", "property": "optical response and colour of a metal", "method": {"name": "r²SCAN", "program": "dft", "known_error": "In our tests on 21 metals, its reflectance near 633 nm missed the measured one by 4 percentage points in the median, but by 19 to 28 in copper, TiN and AuAl₂, and in an earlier test by 38 in VN."}, "notes": ["The spectrum is that of independent particles, without local fields or spin–orbit coupling. The free electrons' damping isn't calculated, but taken as 0.1 eV. The transitions between bands are smeared by 0.1 eV, and their lifetimes, which would smooth peaks and dips, are left out.", "A reflectance is a flat surface's at normal incidence, and the colour is that of its mirror reflection in daylight. They and ε are means over polarisations. The film is free-standing and has that mean ε, and the sunlight is AM1.5G. The sphere is far smaller than the wavelength, and a value for a range is a mean over photon energy. The dip is the lowest clear local minimum from 390 to 750 nm, and its place is only rough.", "The lowest plasmon is taken as the first energy at which ε₁ rises through zero with an ε₂ under 2, or under 5 if that zero is sharp. The strongest peak of energy loss can lie far higher. Over 8 eV ε₁ often grazes zero, so the plasmon can be many eV wide, and another zero could have counted. Its energy hasn't been tested against measurement."], "structure": {"cell": {"a": 8.058, "b": 8.829, "c": 4.359}, "sites": [["Mg", "2a", 0, 0, 0], ["Mg", "4e", 0.25, 0.25, 0], ["Mg", "4h", 0.2815, 0, 0.5], ["Ga", "2b", 0.5, 0, 0], ["Ga", "4j", 0, 0.22, 0.5]], "relaxed_in": "r²SCAN", "starting_structure": "a calculated one from the Alexandria database"}, "values": {"unscreened_plasma_energy_of_free_electrons_eV": 7.02, "least_unscreened_plasma_energy_over_polarisations_eV": 6.73, "polarisation_of_plasmon_and_onset": "none, as they are those of the mean ε", "lowest_plasmon_eV": 12.72, "interband_onset_eV": null, "reflectance_percent": {"450 nm": 80, "550 nm": 80, "633 nm": 77, "650 nm": 77}, "permittivity_at_633_nm": {"ε1": -26, "ε2": 27}, "dip_in_reflectance": {"wavelength_nm": 640, "reflectance_percent": 77}, "interband_ε2": {"0.5 eV": 110, "0.75 eV": 75, "1 eV": 65, "1.25 eV": 55, "1.5 eV": 36, "2 eV": 26, "3 eV": 9.1, "5 eV": 1.5}, "plasmonic_quality_−ε1/ε2_at_633_nm": 0.95, "colour_CIELAB": {"L*": 91, "a*": -1, "b*": -1, "C*": 1}, "sunlight_absorbed_by_an_opaque_piece_percent": 19, "daylight_through_a_10_nm_film_percent": 13, "width_of_hyperbolic_range_eV": 0.0, "absorption_of_a_small_sphere_in_water_um2_per_um3": {"400 to 700 nm": 6.9, "700 to 1350 nm": 2.0}, "mean_interband_ε2_from_800_to_2500_nm": 65}, "ground_state": {"method": "r²SCAN", "program": "dft", "energy_above_hull_meV_per_atom": 53, "magnetic_order": "none"}, "notes_on_the_results": {"notes": ["The free electrons' plasma energy is 7.02 eV (6.7 along a, 7.3 along b and 7.0 along c). With the transitions between bands, the lowest plasmon lies at 12.72 eV, where the mean ε₁ rises through zero and ε₂, with the free electrons' part, is 0.09.", "The mean ε₂ of the transitions between bands is already over 1 at 0.3 eV, the lowest energy that is looked at, so no onset is given. A clear window, in which it stays under 1 just above the plasmon, is looked for only where the plasmon lies under 5 eV.", "At 633 nm, depending on the polarisation, it reflects 72% along a, 81% along b and 79% along c, a contrast of 9 points.", "The absorption of a small sphere of it in water has no strong, clear peak between 0.5 and 5 eV, but rises to 86 μm² per μm³ by 5 eV. The sphere's plasmon needs ε₁ near −3.5 and a small ε₂.", "The remaining notes are on the crystal's structure and ground state.", "Another structure of this formula, one built by analogy with a form of Ca₅Ga₃, in space group I4/mcm, lies 23 meV per atom below the crystal."]}, "run_times": {"this_property": ["r²SCAN single point with independent-particle optics (8 atoms, 384 k-points, 192-point k-mesh for the optics, 93 bands, k·p interpolation between the k-points): 35 s on 4 vCPUs (AMD EPYC)."]}}